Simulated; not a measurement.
{"formula": "Tl2SrCaF6", "space_group": "P2_1/c", "property": "electric field gradients and quadrupole couplings", "method": {"name": "r²SCAN", "program": "dft", "known_error": "In our tests on 74 crystals, 83 quadrupole couplings of various elements lay typically 10% from the measured ones, and within 25% four times in five, though small ones can be far off."}, "notes": ["The gradients are for atoms at rest. Vzz is the tensor's principal value of largest size. A coupling is the size of eQVzz/h, for the isotope's tabulated quadrupole moment Q (Stone, IAEA, INDC(NDS)-0833, 2021). A site's number counts its element's sites in the structure's order.", "Spin–orbit coupling is left out, which can move the gradients at and beside Tl. In our tests it moved some heavy elements' by next to nothing, and Bi's in Bi₂Se₃ by over half.", "We haven't compared a gradient at Tl with measurement, so the known error doesn't cover it.", "The remaining notes are on the crystal's structure and ground state.", "Without spin–orbit coupling, the gap in r²SCAN of a halide of Tl or Pb is typically about 10% too narrow.", "With spin–orbit coupling a gap in r²SCAN is usually too narrow, so it needn't be nearer the real one than the gap without."], "caution": "Some of these results are doubtful; see the notes after them.", "values": {"sites": {"Tl": {"Vzz_1e21_V_per_m2": -3.83, "asymmetry": 0.78}, "Sr": {"Vzz_1e21_V_per_m2": -3.06, "asymmetry": 0.91, "isotope": "87Sr", "quadrupole_coupling_size_MHz": 22.5, "highest_NQR_line_MHz": 3.49}, "Ca": {"Vzz_1e21_V_per_m2": -0.79, "asymmetry": 0.9, "Vzz_axis": "at 36° to its shortest bond (to F)", "isotope": "43Ca", "quadrupole_coupling_size_MHz": 0.778, "highest_NQR_line_MHz": 0.152}, "F1": {"Vzz_1e21_V_per_m2": -0.38, "asymmetry": 0.38}, "F2": {"Vzz_1e21_V_per_m2": 0.67, "asymmetry": 0.58}, "F3": {"Vzz_1e21_V_per_m2": 0.64, "asymmetry": 0.55}}}, "structure": {"cell": {"a": 6.471, "b": 6.387, "c": 10.991, "beta": 124.98}, "sites": [["Tl", "4e", 0.2716, 0.0194, 0.7532], ["Sr", "2a", 0, 0, 0], ["Ca", "2d", 0.5, 0, 0.5], ["F", "4e", 0.1743, 0.0198, 0.2598], ["F", "4e", 0.3002, 0.7301, 0.0544], ["F", "4e", 0.3304, 0.2399, 0.055]], "relaxed_in": "r²SCAN", "starting_structure": "a calculated one from the Alexandria database"}, "ground_state": {"method": "r²SCAN", "program": "dft", "energy_above_hull_meV_per_atom": 65, "magnetic_order": "none"}, "notes_on_the_results": {"notes": ["Where the asymmetry is near 1, Vzz's sign and axis say little."]}, "run_times": {"this_property": ["r²SCAN single point with electric field gradients (20 atoms, 96 k-points): 16 s on 16 vCPUs (Intel Xeon)."]}}